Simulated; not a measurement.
{"formula": "ZrTiBi4", "space_group": "I422", "property": "relaxed structure and formation energy", "method": {"name": "r²SCAN+rVV10", "program": "dft"}, "notes": ["A learned potential took the relaxation's first steps, and DFT finished it. No distortion of lower symmetry was looked for, except any that an order of spins or orbitals brings, so the crystal may be unstable against one.", "The hull is built from a list of measured and predicted phases of these elements, in the same method. Most of those were relaxed by a learned potential and then loosely by DFT, which in a few left the potential's cell as it was.", "In our tests the cohesive energies of 22 transition metals missed by 0.4 eV per atom on average, and a compound carries its elements' errors in proportion.", "Without spin–orbit coupling, which lowers free atoms of Tl, Pb, Bi and Po, the cohesive energy is too high.", "The states at the Fermi level are averaged over about 0.1 eV.", "Our list of phases has no other structure of this formula, so none was compared."], "structure": {"cell": {"a": 7.056, "c": 6.063}, "sites": [["Zr", "2a", 0, 0, 0], ["Ti", "2b", 0, 0, 0.5], ["Bi", "8j", 0.346, 0.846, 0.25]], "relaxed_in": "r²SCAN+rVV10", "before_relaxation": {"source": "a calculated one from the Open Quantum Materials Database", "space_group": "I422", "cell": {"a": 7.133, "c": 6.067}, "sites": [["Zr", "2a", 0, 0, 0], ["Ti", "2b", 0, 0, 0.5], ["Bi", "8j", 0.3451, 0.8451, 0.25]]}}, "values": {"formation_energy_eV_per_atom": -0.279, "energy_above_hull_meV_per_atom": 17, "cohesive_energy_eV_per_atom": 3.79, "band_gap_eV": 0.0, "states_at_fermi_level_per_eV_per_atom": 0.32, "unenhanced_sommerfeld_coefficient_mJ_per_K2_per_mol_of_atoms": 0.75, "density_g_per_cm3": 10.73, "volume_Å3_per_atom": 25.16, "magnetic_order": "none", "formation_energy_with_spin_orbit_eV_per_atom": -0.238, "band_gap_with_spin_orbit_eV": 0.0, "states_at_fermi_level_with_spin_orbit_per_eV_per_atom": 0.47, "dimensions_of_bonding": 3, "is_polar": false, "nearest_neighbours_Å": {"Zr–Ti": 3.03, "Ti–Bi": 3.07}, "neighbours": {"Zr": "2 Ti at 3.03 Å and 8 Bi at 3.07 Å", "Ti": "2 Zr at 3.03 Å and 8 Bi at 3.07 Å", "Bi": "2 Ti at 3.07 Å, 2 Zr at 3.07 Å and 3 Bi (1 at 3.07 and 2 at 3.59 Å)"}, "lowest_mixture_of_other_formulas": [{"formula": "TiBi2", "space_group": "I4/mcm", "share_of_atoms": 0.5, "formation_energy_eV_per_atom": -0.205, "structure_is_by_analogy": true}, {"formula": "ZrBi2", "space_group": "Pnnm", "share_of_atoms": 0.5, "formation_energy_eV_per_atom": -0.387, "structure_is_from": "the Materials Project"}], "energy_above_that_mixture_meV_per_atom": 17}, "notes_on_the_results": {"notes": ["The values with spin–orbit coupling rest on a further run, with no atom moved. All the others leave it out. In our tests on four compounds of Pb, formation energies lay 0.12 eV per atom below measured enthalpies on average without the coupling, and 0.03 below with it. The coupling's change in the states at the Fermi level is only rough, above all near a band's edge, since its tetrahedra aren't corrected for the bands' curvature. The states vary steeply with energy near the Fermi level, so their average can be far from the density at that level itself.", "The formation energy is relative to ω-Zr (lower in r²SCAN+rVV10 than its usual form), ω-Ti (lower in r²SCAN+rVV10 than its usual form) and rhombohedral Bi.", "The relaxed crystal is itself among the listed phases, one from OQMD.", "No lower state came from starting with parallel or opposed spins."], "on_the_method": {"known_error": "On compounds with a large volume per atom in our tests, it missed measured formation enthalpies by 0.06 eV per atom and volumes by 1.7% on average. Its competing phases and elements may have used any of our builds. Put on one zero, their energies agreed within 0.13 meV per atom in nine of ten, but about one magnetic run in fifty ended in another state."}}, "run_times": {"relaxation_and_ground_state": ["The learned potential PET-MAD, first guess at the structure, which DFT may not use (6 atoms): 12 s on 4 vCPUs (AMD EPYC).", "r²SCAN+rVV10 single point, 7 runs: from 9 s (6 atoms, 6×6×6 k-mesh, light settings) to 42 s (12 atoms, 108 k-points, spin-polarised, light settings) on 4 vCPUs (AMD EPYC), summing to 1.9 min.", "r²SCAN+rVV10 single point, 2 runs (12 atoms, 108 k-points, spin-polarised, light settings): 14 to 16 s each on 16 vCPUs (AMD EPYC).", "r²SCAN+rVV10 relaxation (6 atoms, 256 k-points, 6 steps): 25 s on 4 vCPUs (AMD EPYC).", "r²SCAN+rVV10 single point with band energies (6 atoms, 7×7×7 k-mesh, bands at 146 k-points): 8 s on 16 vCPUs (AMD EPYC).", "r²SCAN+rVV10 single point with density of states (6 atoms, 5×5×5 k-mesh, 10×10×10 k-mesh for the density of states): 16 s on 4 vCPUs (AMD EPYC).", "r²SCAN+rVV10+SOC single point with density of states (6 atoms, 5×5×5 k-mesh, 10×10×10 k-mesh for the density of states): 15 s on 16 vCPUs (AMD EPYC).", "Together these used 25 vCPU-minutes."]}}